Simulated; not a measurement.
{"formula": "PN4H8At", "space_group": "P4/nbm", "property": "refractive index and optical absorption", "method": {"name": "r²SCAN with spin–orbit coupling, by independent particles, with the shift that would give HSE06's gap without the coupling, and without excitons, local fields or phonons", "program": "dft", "known_error": "In our tests it missed 15 measured gaps of compounds of Tl, Pb or Bi by 0.4 eV on average, mostly too low, and eight refractive indices were 4% too high."}, "notes": ["Each transition is smeared by 0.1 eV, which limits how well an onset is placed.", "The onsets rest on HSE06's gap, which is too narrow in such crystals, and leave out excitons, which lower a real edge and so take back much of that error, or reverse it. In our two tests, that gap lay 0.3 and 0.4 eV above the measured edge of absorption.", "The remaining notes are on the crystal's structure and ground state.", "Nearly all the compounds of At from which the hull is built are copies of like elements' compounds, so a missing competing phase is likelier than usual.", "Spin–orbit coupling, left out unless a result names it, is strong in At. In our r²SCAN tests it raised four astatides' formation energies by 0.2 eV per At atom, lowered KAtF₄'s by as much, and narrowed the astatides' gaps by up to 0.9 eV.", "In a crystal of molecules, the gap in r²SCAN+rVV10 was typically 35 to 45% narrower than by G₀W₀ in our tests.", "With spin–orbit coupling a gap in r²SCAN+rVV10 is usually too narrow, so it needn't be nearer the real one than the gap without."], "values": {"refractive_index_at_long_wavelengths": 1.73, "electronic_permittivity": 3.01, "refractive_index_at_589_nm": 1.78, "refractive_index_at_589_nm_by_polarisation": {"across c": 1.8, "along c": 1.72}, "birefringence_at_long_wavelengths": 0.074, "birefringence_at_589_nm": 0.076, "abbe_number": 25, "onset_of_direct_absorption_at_1_per_μm_eV": 3.96, "onset_above_band_gap_eV": 0.09, "onset_of_direct_absorption_at_10_per_μm_eV": 5.14, "direct_absorption_at_589_nm_per_μm": 0, "efficiency_of_an_ideal_solar_cell_0.5_μm_thick_by_direct_absorption_percent": 0.1}, "structure": {"origin_choice": 2, "cell": {"a": 8.63, "c": 4.738}, "sites": [["P", "2c", 0.75, 0.25, 0], ["N", "8m", 0.1315, 0.8685, 0.1547], ["H", "16n", 0.0294, 0.6699, 0.7654], ["At", "2b", 0.25, 0.25, 0.5]], "relaxed_in": "r²SCAN+rVV10", "starting_structure": "a guess, made by putting other elements into another crystal's structure, with its cell estimated from like compounds, by learned potentials and a fit to DFT's volumes"}, "ground_state": {"method": "r²SCAN+rVV10", "program": "dft", "energy_above_hull_meV_per_atom": 12, "magnetic_order": "none"}, "notes_on_the_results": {"notes": ["Every transition is moved up by 0.53 eV, which without the coupling would make the least direct gap 4.38 eV, as in HSE06. The coupling narrows r²SCAN's least direct gap by 0.51 eV, to 3.34 eV, which the shift makes 3.87 eV. It narrows r²SCAN's band gap by 0.51 eV, and the same change turns the 4.38 eV in HSE06 into 3.87 eV.", "Some polarisation reaches 1 per μm at 3.89 eV, and at 4.21 eV all of them do, a spread of 0.32 eV. By axis, it is first reached at 4.21 eV across c and 3.89 eV along c.", "Up to 11 eV, the mean ε₂, smoothed by 0.1 eV, has peaks of 3.7 at 6.6 eV, 4.1 at 7.4 eV, 2.8 at 9.2 eV and 2.8 at 10.0 eV.", "Without the coupling, by the same functional and shift, absorption would reach 1 per μm at 4.58 eV, which is 0.20 eV above its band gap of 4.38 eV; the spread between polarisations would be 0.57 eV; the index at 589 nm would be 1.76; the Abbe number would be 30.1; a film's efficiency would be 0.0%."]}, "run_times": {"this_property": ["r²SCAN single point, 2 runs (28 atoms): 8 s (24 k-points) and 22 s (108 k-points) on 4 vCPUs (Intel Xeon).", "r²SCAN single point with band energies (28 atoms, 24 k-points, bands at 36 k-points): 8 s on 16 vCPUs (Intel Xeon).", "r²SCAN single point with band energies (28 atoms, 24 k-points, bands at 3 k-points): 13 s on 4 vCPUs (Intel Xeon).", "HSE06 single point (28 atoms, 16 k-points): 25 s on 16 vCPUs (Intel Xeon).", "r²SCAN+SOC single point with band energies (28 atoms, 24 k-points, with a search for the band edges over many further k-points): 2.9 min on 16 vCPUs (Intel Xeon).", "r²SCAN+SOC single point with independent-particle optics (28 atoms, 54 k-points, 3,456-point k-mesh for the optics, 158 empty bands): 33 min on 32 vCPUs (Intel Xeon).", "r²SCAN single point with independent-particle optics (28 atoms, 54 k-points, 3,456-point k-mesh for the optics, 79 empty bands): 4.3 min on 16 vCPUs (Intel Xeon).", "r²SCAN single point with independent-particle optics (28 atoms, 54 k-points, 79 empty bands, k·p interpolation between the k-points): 7.8 min on 4 vCPUs (Intel Xeon).", "Together these used 20 vCPU-hours."]}}